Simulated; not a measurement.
{"formula": "LaRhO3", "space_group": "Pnma", "property": "relaxed structure and ground state", "method": {"name": "PBE", "program": "VASP 6.6.1", "in_general": "The crystal is relaxed with density functional theory in VASP, a plane-wave PAW code, using PBE, a GGA functional, with spin. DFT starts from a learned potential's guess (PET-MAD or PET-OMat) where that lies near the starting structure, and from the starting structure too where the guess goes far. A few collinear magnetic orders are tried wherever a moment survives, and the relaxation keeps the starting symmetry unless such an order lowers it. All this is at 0 K, for perfectly ordered crystals, without zero-point energy, spin–orbit coupling, a Hubbard U or long-range dispersion forces. VASP gives the energies, forces and stresses, and our own optimiser moves the atoms and the cell, with the stress corrected for the finite cutoff."}, "structure": {"cell": {"a": 5.85, "b": 7.927, "c": 5.515}, "sites": [["La", "4c", 0.0688, 0.25, 0.4807], ["Rh", "4a", 0, 0, 0], ["O", "4c", 0.4709, 0.25, 0.6032], ["O", "8d", 0.1987, 0.5516, 0.691]], "relaxed_in": "PBE", "starting_structure": "a measured one from the Crystallography Open Database", "before_relaxation": {"space_group": "Pnma", "cell": {"a": 5.7, "b": 7.897, "c": 5.524}, "sites": [["La", "4c", 0.057, 0.25, 0.486], ["Rh", "4a", 0, 0, 0], ["O", "4c", 0.4796, 0.25, 0.5918], ["O", "8d", 0.2022, 0.5475, 0.697]]}}, "values": {"volume_Å3_per_atom": 12.79, "density_g_per_cm3": 7.53, "formation_energy_eV_per_atom": -2.12, "band_gap_eV": 0.54, "least_direct_gap_eV": 0.54, "magnetic_order": "none"}, "measured": ["Measured at 294 K: a = 5.700 Å, b = 7.897 Å and c = 5.524 Å (Macquart et al., Crystal Growth & Design, 2006; COD 4511446). The relaxed volume is 2.9% larger. In the measured cell, the relaxed fractional coordinates put every atom within 0.08 Å of its measured place."], "notes_on_the_results": {"notes": ["Relaxed LaRhO₃: space group Pnma, 20 atoms in the primitive cell, 12.79 Å³ per atom, 7.53 g/cm³", "Neighbours: La has 8 O at 2.37 to 2.76 Å [1 more O at 3.27 Å]. Rh has 6 O (2 at 2.07, 2 at 2.09 and 2 at 2.10 Å) [RhO₆ octahedron]. O1 has 2 Rh at 2.07 Å (147° apart) and 2 La at 2.37 and 2.45 Å. O2 has 2 Rh at 2.09 and 2.10 Å (147° apart) and 3 La (1 at 2.41, 1 at 2.62 and 1 at 2.76 Å). The shortest La–Rh distance is 3.21 Å, La–La 3.88 Å and Rh–Rh 3.96 Å.", "Formation energy: −2.120 eV per atom, from double hcp La (space group P6_3/mmc), fcc Rh (space group Fm-3m) and O₂ molecules.", "Magnetism: no moments survive from a start with parallel spins.", "Band gap (PBE): 0.54 eV, direct, at Γ. The conduction bands are as low at a point near k = (0, 0.27, 0), to within 0.01 eV. Here k is in the reciprocal axes of the conventional cell."]}, "run_times": {"this_calculation": ["VASP, PBE single point, 3 runs (20 atoms): from 63 s (24 k-points, spin-polarised, light settings) to 1.8 min (90 k-points) on 32 vCPUs, summing to 4.5 min.", "The learned potential PET-OMat, finite-difference Hessian to precondition DFT's relaxation (20 atoms): 10 s on 4 vCPUs (AMD EPYC).", "VASP, PBE relaxation (20 atoms, 36 k-points, 3 steps): 1.8 min on 32 vCPUs (AMD EPYC).", "VASP, PBE single point with band energies (20 atoms, 90 k-points, bands at 126 k-points): 8.4 min on 32 vCPUs (AMD EPYC).", "Together these used 7.9 vCPU-hours."]}}